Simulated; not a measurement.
{"material": "amorphous Al₂O₃", "defect": "interstitial N", "method": "These results are calculated by density functional theory, in the hybrid HSE06 unless a key names another functional. The film is modelled by 6 periodic cells, with no surface, which were chosen from 8 for a low energy and a wide gap. First the learned potential PET-MAD-S 1.6 quenched them from the melt at about 60 K/ps, with springs to keep hot anions from pairing. r²SCAN then aged each by keeping whichever of over 100 local disturbances lowered it, and r²SCAN+rVV10 relaxed it to zero stress. Plain r²SCAN then relaxed its atoms once more. Each site is a random hollow of a cell. The film only relaxes about the defect, and isn't melted or annealed with it, so an impurity that was there during growth may be bonded otherwise. The search can move the defect by a bond or more, and to another place at each charge. Our plane-wave PAW DFT code relaxed each charge at fixed volume and spin, first in r²SCAN (500 eV) from distorted starts and from the neighbouring charges' structures, and then in HSE06 (450 eV) from the best of those, at the k-point (¼, ¼, ¼), with Γ too for the band edges. Spin–orbit coupling and zero-point motion are left out. Charged cells have Kumagai and Oba's correction, and vertical levels that of Gake et al., both in our own code, with the film's dielectric constants from perturbation theory in r²SCAN, at Γ in one to three of its cells.", "known_error": "In our tests, mostly on vacancies, H and main-group guests in oxides and nitrides, a site's thermodynamic level in HSE06 moved by 0.05 eV in VASP at the same structures (root mean square), by 0.2 in a cell four times as large, and by 0.2 with 60% more starts, which moved a mean of six sites by 0.1. Most hardly moved, and a few by 1 eV or more. Those starts moved HSE06's vertical levels by 0.4 eV, and formation energies in both HSE06 and r²SCAN by 0.2, apart from two sites in Si₃N₄. Where we compared them, HSE06's gaps of such cells lay from about 1.5 eV under measured ones (SiO₂ and AlN) to about 1 over (Nb₂O₅), so whether a level near an edge is in a real film's gap isn't settled.", "check_against_measurements": "In HSE06, eleven vertical levels in amorphous oxides were 0.9 eV from measured absorption, photoemission and detrapping energies (root mean square), which misses our bar of 0.6, though an absorption also has the attraction that these leave out. The error in a change was 1.2 eV, against 2.1 for predicting none. HSE06's thermodynamic levels in two silicate glasses failed against redox potentials in melts: under 80% of pairs were in order, and changes were worse than predicting none. A melt compensates each charge and these cells don't, and the errors follow the defect's charge, by about 1 eV for each unit.", "definitions": "A level is the Fermi level at which two relaxed charges are equal in energy, whatever barrier lies between them. A vertical level keeps the atoms of its first charge, and has no attraction between electron and hole. Each method's edges are its own highest filled and lowest empty levels of the same cell with nothing added. They can be tail states, and they and the film's own traps can lie on the miscoordinated atoms that a fast quench leaves. U is the level at which a charge gains an electron less that at which it loses one. It is given only at sites where every carrier is on or beside the defect, so its mean needn't be the difference of the mean levels. A carrier counts as spread if under about half of it lies in a sphere of 15 atoms' volume. So small a cell can't hold a shallow, hydrogen-like state. A state with no unpaired electron is spin-restricted. Each method has its own state of each charge, which is the lowest that it found, except that one with a spread carrier has to be 0.7 eV lower to count, and one with a carrier trapped elsewhere 0.5 eV. Charges that weren't tried can be lower, as the film itself can trap further carriers. A bond is any contact within 0.45 Å of the covalent radii's sum that no third atom bridges at over 80°. Formation energies have the Fermi level at the method's own valence edge, and exchange atoms with N₂ molecules. They leave out what the glass itself gained, where undoing the defect shows a gain. An atom's spin or share is that in its Voronoi cell.", "charges_tried": ["+1", "0", "−1", "−2", "−3"], "site": "1 of 6", "place_angstrom": [9.7, 4.46, 5.46], "the_host_cells_atoms_by_number_of_bonds_in_r2scan": {"Al": {"4": 16, "5": 25, "6": 3}, "O": {"3": 57, "4": 9}}, "structure_before_relaxing_made_from_the_r2scan_host": {"lattice_angstrom": [[10.449, 0.259, -0.019], [0.262, 10.756, 0.165], [-0.018, 0.166, 10.526]], "positions_angstrom": {"Al1": [6.58, 10.98, 6.12], "Al2": [1.52, 3.31, 2.31], "Al3": [10.37, 10.93, 10.51], "Al4": [8.77, 9.14, 6.63], "Al5": [0.96, 8.06, 4.69], "Al6": [7.98, 6.15, 5.68], "Al7": [7.41, 5.79, 0.95], "Al8": [1.61, 1.05, 4.25], "Al9": [8.69, 9.91, 3.99], "Al10": [6.87, 8.11, 9.58], "Al11": [3.22, 6.97, 6.41], "Al12": [0.59, 3.12, 9.96], "Al13": [7.49, 10.69, 8.89], "Al14": [1.97, 8.17, 0.34], "Al15": [7.81, 3.78, 6.49], "Al16": [9.69, 1.61, 2.25], "Al17": [3.84, 7.44, 8.91], "Al18": [6.01, 8.2, 6.85], "Al19": [8.77, 5.45, 8.91], "Al20": [4.64, 2.1, 4.0], "Al21": [2.36, 0.94, 8.54], "Al22": [9.95, 7.95, 9.27], "Al23": [9.3, 7.01, 3.03], "Al24": [0.28, 5.63, 0.72], "Al25": [6.92, 1.86, 1.5], "Al26": [3.53, 3.02, 10.41], "Al27": [8.29, 2.46, 8.82], "Al28": [2.07, 0.73, 1.0], "Al29": [0.48, 2.52, 6.94], "Al30": [1.43, 8.69, 7.69], "Al31": [2.34, 6.33, 3.1], "Al32": [4.79, 7.46, 1.51], "Al33": [3.37, 9.71, 3.6], "Al34": [5.03, 2.28, 7.23], "Al35": [3.55, 10.23, 6.75], "Al36": [7.92, 4.07, 3.42], "Al37": [2.69, 4.0, 5.0], "Al38": [4.94, 5.2, 5.42], "Al39": [5.03, 4.35, 2.28], "Al40": [3.0, 4.25, 7.91], "Al41": [9.11, 1.53, 5.36], "Al42": [6.05, 3.78, 9.64], "Al43": [5.94, 10.16, 3.1], "Al44": [8.3, 9.64, 1.15], "O45": [1.94, 4.58, 3.37], "O46": [7.37, 9.26, 7.85], "O47": [2.87, 2.28, 4.47], "O48": [5.61, 1.81, 5.51], "O49": [8.24, 3.07, 4.85], "O50": [7.26, 5.09, 9.97], "O51": [0.45, 1.38, 5.6], "O52": [5.01, 6.96, 5.99], "O53": [10.07, 8.86, 7.75], "O54": [2.48, 8.13, 3.67], "O55": [6.75, 4.95, 2.36], "O56": [8.8, 0.74, 9.12], "O57": [8.7, 5.3, 7.07], "O58": [3.09, 5.77, 5.11], "O59": [8.58, 5.74, 4.06], "O60": [0.42, 1.44, 0.49], "O61": [3.13, 1.2, 10.1], "O62": [4.38, 0.35, 3.52], "O63": [6.9, 3.4, 7.97], "O64": [2.2, 10.81, 2.81], "O65": [1.96, 10.34, 7.85], "O66": [0.55, 2.14, 3.14], "O67": [9.4, 3.76, 9.33], "O68": [7.03, 10.84, 1.94], "O69": [7.63, 7.79, 6.01], "O70": [8.44, 10.92, 6.26], "O71": [6.68, 4.94, 5.61], "O72": [0.93, 1.95, 8.52], "O73": [2.21, 3.86, 9.5], "O74": [0.57, 3.97, 1.0], "O75": [9.1, 6.2, 1.45], "O76": [1.55, 7.63, 6.25], "O77": [3.39, 8.48, 7.52], "O78": [3.28, 6.01, 8.01], "O79": [5.64, 2.51, 2.51], "O80": [9.16, 0.23, 1.28], "O81": [1.66, 3.81, 6.61], "O82": [7.11, 9.7, 10.31], "O83": [8.29, 7.22, 9.16], "O84": [4.59, 4.06, 4.02], "O85": [6.38, 7.2, 0.72], "O86": [4.09, 6.06, 2.31], "O87": [1.51, 6.75, 1.33], "O88": [4.86, 3.98, 0.5], "O89": [5.26, 9.76, 6.36], "O90": [4.51, 3.19, 8.81], "O91": [9.11, 2.58, 7.05], "O92": [0.46, 6.75, 3.66], "O93": [5.56, 7.6, 8.55], "O94": [9.7, 9.16, 10.57], "O95": [8.35, 2.8, 2.16], "O96": [4.81, 8.87, 2.59], "O97": [3.57, 1.15, 7.28], "O98": [8.56, 8.64, 2.68], "O99": [4.19, 3.9, 6.51], "O100": [6.98, 2.36, 10.28], "O101": [3.71, 7.99, 10.61], "O102": [1.62, 10.07, 10.91], "O103": [6.21, 0.95, 7.76], "O104": [2.65, 10.26, 5.2], "O105": [9.19, 0.72, 3.74], "O106": [2.79, 2.45, 1.48], "O107": [7.01, 10.05, 4.48], "O108": [9.82, 9.03, 5.05], "O109": [10.35, 6.18, 9.54], "O110": [1.44, 7.9, 9.27], "N111": [9.7, 4.46, 5.46]}}, "gap_in_hse06_ev": 5.67, "gap_in_r2scan_ev": 4.57, "levels": [{"charges": "+1/0", "above_valence_edge_in_hse06_ev": 1.51, "below_conduction_edge_in_hse06_ev": 4.16, "above_valence_edge_in_r2scan_ev": 0.57}, {"charges": "0/−1", "above_valence_edge_in_hse06_ev": 2.98, "below_conduction_edge_in_hse06_ev": 2.69, "above_valence_edge_in_r2scan_ev": 2.11}, {"charges": "−1/−2", "above_valence_edge_in_hse06_ev": 3.67, "below_conduction_edge_in_hse06_ev": 2.0, "above_valence_edge_in_r2scan_ev": 2.58}, {"charges": "−2/−3", "above_valence_edge_in_hse06_ev": 3.31, "below_conduction_edge_in_hse06_ev": 2.37, "above_valence_edge_in_r2scan_ev": 2.48}, {"charges": "−1/−3", "above_valence_edge_in_hse06_ev": 3.49, "below_conduction_edge_in_hse06_ev": 2.18, "above_valence_edge_in_r2scan_ev": 2.53}], "vertical_levels": [{"from_charge": "+1", "to_charge": "0", "above_valence_edge_in_hse06_ev": 4.27, "below_conduction_edge_in_hse06_ev": 1.41}, {"from_charge": "0", "to_charge": "−1", "above_valence_edge_in_hse06_ev": 4.58, "below_conduction_edge_in_hse06_ev": 1.09}, {"from_charge": "−1", "to_charge": "0", "above_valence_edge_in_hse06_ev": 1.42, "below_conduction_edge_in_hse06_ev": 4.25}, {"from_charge": "−2", "to_charge": "−3", "above_valence_edge_in_hse06_ev": 4.59, "below_conduction_edge_in_hse06_ev": 1.08}, {"from_charge": "−3", "to_charge": "−2", "above_valence_edge_in_hse06_ev": 1.92, "below_conduction_edge_in_hse06_ev": 3.75}], "u_by_charge_in_hse06_ev": {"0": 1.47, "−1": 0.69, "−2": -0.36}, "states_in_hse06": [{"charge": "+1", "unpaired_electrons": 0, "carriers": "on or beside the defect", "lowest_of_the_charges_tried_at_fermi_levels": "below 1.51 eV", "formation_energy_in_hse06_ev": 1.83, "formation_energy_in_r2scan_ev": 2.67, "correction_included_in_hse06_ev": 0.35, "bonds_of_the_added_N": "O at 1.21, Al at 1.96, Al at 2.03 Å", "new_bonds_between_anions": ["O81–N111 at 1.21 Å"], "unpaired_electrons_tried_in_either_method": [0, 2], "starts": {"HSE06": 1, "r²SCAN": 22}, "largest_force_ev_per_angstrom": 0.022, "relaxed_positions_of_atoms_that_moved_over_0.15_angstrom": {"Al3": [10.6, 10.93, 10.19], "Al12": [0.72, 3.26, 9.78], "Al17": [3.73, 7.7, 8.95], "Al21": [2.21, 1.03, 8.64], "Al29": [0.33, 2.49, 6.77], "Al30": [1.37, 8.9, 7.81], "Al34": [4.9, 2.13, 7.27], "Al35": [3.72, 10.26, 6.62], "Al37": [2.75, 4.07, 4.74], "Al40": [3.33, 4.44, 8.19], "Al44": [8.51, 9.75, 1.07], "O45": [1.97, 4.59, 3.19], "O58": [3.06, 5.86, 4.99], "O60": [0.77, 1.41, -0.1], "O61": [3.28, 1.22, 10.05], "O65": [1.23, 10.55, 8.54], "O68": [7.18, 10.89, 1.96], "O72": [1.35, 2.52, 8.13], "O73": [2.39, 4.07, 9.65], "O76": [1.65, 7.9, 6.28], "O77": [3.25, 8.94, 7.74], "O78": [3.29, 6.2, 8.02], "O80": [9.38, 0.38, 1.08], "O81": [0.97, 5.12, 6.6], "O93": [5.48, 7.75, 8.59], "O97": [3.43, 1.03, 7.32], "O98": [8.69, 8.68, 2.6], "O99": [3.91, 3.99, 6.53], "O102": [1.73, 10.01, 11.08], "N111": [11.6, 4.35, 5.98]}}, {"charge": "0", "unpaired_electrons": 1, "carriers": "on or beside the defect", "lowest_of_the_charges_tried_at_fermi_levels": "above 1.51 eV and below 2.98 eV", "formation_energy_in_hse06_ev": 3.34, "formation_energy_in_r2scan_ev": 3.25, "bonds_of_the_added_N": "O at 1.36, Al at 1.90, Al at 1.97 Å", "new_bonds_between_anions": ["O81–N111 at 1.36 Å"], "atoms_with_most_spin": [{"atom": "N111", "spin": 0.77}, {"atom": "O81", "spin": 0.16, "from_the_added_atom_angstrom": 1.4, "bonds": "N at 1.36, Al at 1.83, Al at 2.08 Å"}], "unpaired_electrons_tried_in_either_method": [1, 3], "starts": {"HSE06": 1, "r²SCAN": 28}, "largest_force_ev_per_angstrom": 0.041, "relaxed_positions_of_atoms_that_moved_over_0.15_angstrom": {"Al3": [10.56, 10.95, 10.24], "Al6": [7.54, 6.19, 5.68], "Al11": [2.45, 6.37, 6.61], "Al12": [0.69, 3.24, 9.83], "Al16": [9.53, 1.65, 2.32], "Al17": [3.79, 7.72, 8.88], "Al18": [6.21, 8.17, 6.88], "Al29": [0.42, 2.47, 6.8], "Al30": [1.36, 8.94, 7.87], "Al31": [2.25, 6.4, 2.95], "Al34": [4.91, 2.17, 7.24], "Al35": [3.75, 10.2, 6.61], "Al36": [7.73, 4.13, 3.63], "Al37": [2.75, 4.05, 4.71], "Al40": [3.2, 4.33, 8.18], "Al44": [8.47, 9.77, 1.1], "O45": [1.94, 4.64, 3.21], "O49": [8.48, 3.06, 4.86], "O52": [5.75, 6.6, 6.08], "O57": [8.43, 5.34, 7.05], "O58": [3.23, 5.81, 5.18], "O59": [8.4, 5.86, 4.11], "O60": [0.69, 1.43, 0.03], "O65": [1.2, 10.57, 8.61], "O69": [7.81, 7.89, 5.95], "O71": [6.68, 4.52, 5.29], "O72": [1.37, 2.45, 8.22], "O73": [2.35, 4.05, 9.72], "O76": [1.57, 7.81, 6.35], "O77": [3.2, 9.04, 7.83], "O78": [3.4, 6.15, 8.08], "O80": [9.32, 0.4, 1.11], "O81": [1.53, 4.86, 7.06], "O89": [5.33, 9.6, 6.25], "O93": [5.51, 7.81, 8.55], "O95": [8.23, 2.85, 2.26], "O97": [3.45, 0.99, 7.28], "O99": [4.07, 3.85, 6.6], "O102": [1.69, 10.0, 11.11], "O103": [6.09, 0.87, 7.73], "O108": [9.93, 9.16, 5.06], "N111": [11.75, 4.24, 6.03]}}, {"charge": "−1", "unpaired_electrons": 0, "carriers": "on or beside the defect", "lowest_of_the_charges_tried_at_fermi_levels": "above 2.98 eV and below 3.49 eV", "formation_energy_in_hse06_ev": 6.32, "formation_energy_in_r2scan_ev": 5.36, "correction_included_in_hse06_ev": 0.08, "bonds_of_the_added_N": "O at 1.49, Al at 1.80, Al at 1.86 Å", "new_bonds_between_anions": ["O81–N111 at 1.49 Å"], "unpaired_electrons_tried_in_either_method": [0, 2], "starts": {"HSE06": 1, "r²SCAN": 31}, "largest_force_ev_per_angstrom": 0.034, "relaxed_positions_of_atoms_that_moved_over_0.15_angstrom": {"Al3": [10.56, 10.94, 10.24], "Al6": [7.54, 6.19, 5.68], "Al11": [2.4, 6.32, 6.63], "Al12": [0.69, 3.22, 9.82], "Al16": [9.54, 1.65, 2.33], "Al17": [3.8, 7.71, 8.87], "Al18": [6.21, 8.17, 6.88], "Al29": [0.48, 2.58, 6.73], "Al30": [1.37, 8.92, 7.87], "Al31": [2.27, 6.39, 2.97], "Al34": [4.91, 2.18, 7.23], "Al35": [3.75, 10.2, 6.62], "Al36": [7.72, 4.13, 3.64], "Al37": [2.66, 4.04, 4.77], "Al40": [3.14, 4.32, 8.14], "Al44": [8.46, 9.76, 1.11], "O45": [1.98, 4.63, 3.18], "O48": [5.49, 1.72, 5.51], "O49": [8.44, 3.04, 4.86], "O52": [5.75, 6.61, 6.06], "O57": [8.4, 5.35, 7.07], "O58": [3.23, 5.81, 5.18], "O59": [8.39, 5.87, 4.11], "O60": [0.67, 1.42, 0.06], "O65": [1.2, 10.54, 8.63], "O69": [7.81, 7.9, 5.96], "O71": [6.68, 4.53, 5.28], "O72": [1.32, 2.42, 8.23], "O73": [2.35, 4.03, 9.73], "O76": [1.58, 7.8, 6.36], "O77": [3.21, 9.05, 7.84], "O78": [3.43, 6.17, 8.09], "O80": [9.31, 0.39, 1.12], "O81": [1.62, 4.83, 7.15], "O89": [5.34, 9.6, 6.25], "O93": [5.52, 7.82, 8.55], "O95": [8.24, 2.85, 2.25], "O97": [3.44, 1.0, 7.28], "O102": [1.68, 9.98, 11.13], "O103": [6.09, 0.86, 7.73], "O108": [9.94, 9.16, 5.06], "N111": [11.68, 4.28, 5.94]}}, {"charge": "−2", "unpaired_electrons": 1, "carriers": "on or beside the defect", "formation_energy_in_hse06_ev": 9.99, "formation_energy_in_r2scan_ev": 7.95, "correction_included_in_hse06_ev": 0.34, "bonds_of_the_added_N": "Al at 1.89, Al at 1.94, Al at 1.99 Å", "atoms_with_most_spin": [{"atom": "N111", "spin": 0.9}], "unpaired_electrons_tried_in_either_method": [1], "starts": {"HSE06": 1, "r²SCAN": 28}, "largest_force_ev_per_angstrom": 0.008, "relaxed_positions_of_atoms_that_moved_over_0.15_angstrom": {"Al3": [10.55, 10.9, 10.22], "Al6": [7.53, 6.21, 5.67], "Al11": [2.02, 6.01, 6.45], "Al12": [0.74, 3.19, 9.78], "Al16": [9.52, 1.68, 2.32], "Al17": [4.02, 7.13, 8.82], "Al18": [6.23, 8.21, 6.85], "Al21": [2.22, 0.91, 8.61], "Al25": [6.87, 2.0, 1.48], "Al26": [3.63, 2.79, 10.51], "Al29": [0.44, 2.68, 6.75], "Al30": [1.41, 8.76, 7.89], "Al34": [4.86, 2.09, 7.28], "Al35": [3.71, 10.03, 6.68], "Al36": [7.7, 4.14, 3.64], "Al37": [2.7, 4.01, 4.76], "Al38": [4.91, 5.1, 5.55], "Al40": [3.61, 4.44, 8.42], "Al42": [6.0, 4.0, 9.61], "Al44": [8.42, 9.81, 1.08], "O45": [1.94, 4.58, 3.21], "O46": [7.45, 9.35, 7.74], "O48": [5.46, 1.7, 5.55], "O49": [8.46, 3.09, 4.85], "O50": [7.41, 5.05, 10.11], "O52": [5.74, 6.63, 6.07], "O57": [8.44, 5.38, 7.04], "O59": [8.39, 5.89, 4.1], "O60": [0.7, 1.37, 0.01], "O61": [3.18, 1.04, 10.12], "O65": [1.23, 10.44, 8.63], "O67": [9.5, 3.78, 9.21], "O69": [7.81, 7.92, 5.9], "O71": [6.66, 4.55, 5.29], "O72": [1.31, 2.38, 8.19], "O73": [2.44, 3.91, 9.71], "O76": [1.41, 7.61, 6.32], "O77": [3.2, 8.77, 7.79], "O78": [4.91, 5.45, 9.07], "O79": [5.69, 2.51, 2.71], "O80": [9.31, 0.41, 1.12], "O81": [2.85, 6.01, 7.96], "O84": [4.45, 4.01, 4.07], "O88": [4.91, 3.72, 0.66], "O89": [5.33, 9.61, 6.21], "O90": [4.59, 2.9, 8.91], "O93": [5.56, 7.91, 8.49], "O95": [8.25, 2.9, 2.23], "O97": [3.44, 0.86, 7.31], "O99": [4.12, 3.86, 6.7], "O101": [3.72, 7.8, 10.55], "O102": [1.67, 9.89, 11.17], "O106": [2.79, 2.29, 1.54], "O108": [9.94, 9.19, 5.01], "O110": [1.28, 7.82, 9.36], "N111": [11.72, 4.52, 6.1]}}, {"charge": "−3", "unpaired_electrons": 0, "lowest_of_the_charges_tried_at_fermi_levels": "above 3.49 eV", "formation_energy_in_hse06_ev": 13.3, "formation_energy_in_r2scan_ev": 10.42, "correction_included_in_hse06_ev": 1.31, "bonds_of_the_added_N": "Al at 1.79, Al at 1.82, Al at 1.86 Å", "unpaired_electrons_tried_in_either_method": [0], "starts": {"HSE06": 1, "r²SCAN": 15}, "largest_force_ev_per_angstrom": 0.007, "relaxed_positions_of_atoms_that_moved_over_0.15_angstrom": {"Al2": [1.5, 3.24, 2.17], "Al3": [10.55, 10.88, 10.23], "Al6": [7.51, 6.2, 5.66], "Al11": [1.95, 5.91, 6.45], "Al12": [0.72, 3.15, 9.77], "Al16": [9.52, 1.66, 2.32], "Al17": [4.02, 7.1, 8.82], "Al18": [6.22, 8.2, 6.85], "Al21": [2.21, 0.89, 8.59], "Al25": [6.86, 2.01, 1.48], "Al26": [3.61, 2.77, 10.5], "Al29": [0.5, 2.77, 6.72], "Al30": [1.42, 8.72, 7.88], "Al34": [4.89, 2.13, 7.29], "Al35": [3.71, 10.04, 6.68], "Al36": [7.67, 4.12, 3.64], "Al37": [2.56, 4.02, 4.78], "Al38": [4.88, 5.1, 5.53], "Al40": [3.59, 4.44, 8.39], "Al42": [5.98, 3.98, 9.61], "Al44": [8.4, 9.8, 1.09], "O45": [1.96, 4.58, 3.15], "O48": [5.46, 1.7, 5.54], "O49": [8.41, 3.05, 4.85], "O50": [7.39, 5.05, 10.11], "O52": [5.72, 6.64, 6.04], "O57": [8.39, 5.39, 7.05], "O59": [8.38, 5.89, 4.1], "O60": [0.66, 1.35, 0.06], "O61": [3.15, 1.02, 10.11], "O65": [1.23, 10.4, 8.65], "O69": [7.8, 7.92, 5.9], "O71": [6.65, 4.56, 5.27], "O72": [1.23, 2.3, 8.22], "O73": [2.42, 3.88, 9.68], "O76": [1.41, 7.58, 6.34], "O77": [3.21, 8.78, 7.79], "O78": [4.89, 5.43, 9.11], "O79": [5.71, 2.51, 2.73], "O80": [9.3, 0.38, 1.14], "O81": [2.87, 6.02, 7.94], "O84": [4.42, 4.0, 4.07], "O88": [4.9, 3.7, 0.68], "O89": [5.34, 9.61, 6.21], "O90": [4.59, 2.88, 8.93], "O93": [5.56, 7.88, 8.48], "O97": [3.44, 0.87, 7.31], "O99": [4.24, 3.86, 6.73], "O101": [3.73, 7.8, 10.54], "O102": [1.67, 9.87, 11.19], "O106": [2.78, 2.27, 1.52], "O108": [9.95, 9.17, 5.03], "O110": [1.28, 7.8, 9.37], "N111": [11.71, 4.53, 6.08]}}]}